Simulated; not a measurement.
{"material": "amorphous Si₂Tb₂O₇ on monolayer WSe₂", "family": "amorphous insulators on monolayer channels", "design": {"channel": "WSe2", "host": "Si", "guest": "Tb", "share": 0.5, "nitrogen": 0}, "what": "one periodic stack of amorphous Si₂Tb₂O₇ and monolayer WSe₂, with two interfaces", "formula": "Tb22W12H8O81Se24Si22", "method": "A stack is periodic, with one perfect trigonal prismatic sheet of 12 formula units between the two faces of a film of the insulator. The film was melted and quenched alone by the learned potential PET-MAD, with every mass set to 25 u, and four hydrogens on each face, which extra anions balance (two H₂O in an oxide). Restraints kept it within 21 Å, the anions apart, and each hydrogen on an anion near its face. That potential, with D3's dispersion, laid the sheet on the film and set the stack's height. Then r²SCAN+rVV10 relaxed its atoms for up to about eight steps at Γ, and r²SCAN at one other k-point lined up the sheet and the film's middle by the potentials at their atoms. The insulator's edges are medians over 6 cells of the glass alone, which PET-MAD quenched and r²SCAN relaxed. They are from PBE0 with 1/ε∞ of exact exchange, in one snapshot of PET-MAD's zero-point and 300 K vibrations. The sheet is cut from the 2H crystal, as r²SCAN+rVV10 relaxes that. Its edges are the free sheet's in HSE06, each moved as spin–orbit coupling moves r²SCAN's. The code is our DFT code, but for the crystal, the spin–orbit shifts and the glass's ε∞, which are VASP's.", "check_against_measurements": {"summary": "This method failed its check, against 20 barriers for holes by photoemission on MoS₂ and WS₂ of one or more layers. A change of insulator was 1.31 eV off (root mean square), where 0.5 was allowed and predicting no change gives 1.28. The values were 1.0 eV off, and the worst, one each of TiO₂ and ZnO, 2.5 eV. Three changes of channel on silica were 0.95 eV off, against 0.57. Six conduction edges by internal photoemission were from 0.4 eV too low to 1.4 eV too high. These figures are from before hydrogen was tethered to the anions in the melt. The channel's gap, which the barrier for electrons subtracts, is unchecked, as are the density, the permittivity and the bonds.", "properties": {}}, "known_limit": "Where our DFT code holds a lanthanide's 4f shell in the core, it uses pslibrary's PAW files with an added f projector. That projector was set by agreement with VASP, so a repeat in VASP isn't wholly independent.", "caveats": ["The barriers rest on the dipoles of the film's faces, which the potential and the assumed amount of hydrogen set, and the standard errors leave that out. The potential feels no long-range field, and nothing keeps a film unpolarised. So a stack's barriers are for the film's middle, between faces whose own can differ by 2 eV. An insulator that is grown on a sheet may meet it quite differently, and its screening of the sheet's gap isn't included.", "A stack has a gap if r²SCAN gives it over 0.3 eV at its one k-point. The others are averaged in, and the mean is unsound if they are the majority.", "The learned potential treated Tb as Y. DFT has Tb with its 4f shell in the core, so the edges leave out any 4f levels.", "By our own rule, a cell is partly crystallised if its cations' strongest Bragg peak is over half a perfect crystal's. Glassy ones have 0.15 to 0.4 of it, and some lie between.", "The hybrid's gaps of these glasses can miss those of real films by about 2 eV either way. Silica's is 9.9 eV against a measured 8.9 (Afanas'ev and Stesmans, 2000).", "The quick quench leaves defects in some films, such as molecules of water, or silicon with under four anions."], "against_photoemission": "This very pair wasn't compared. In the check's SiO₂ on multilayer WSe₂, the insulator's conduction edge over the channel's valence edge is 0.41 eV below one group's measured value. This design may miss by another amount.", "this_stack": {"electron_barrier_ev": 2.196, "hole_barrier_ev": 3.284, "r2scan_gap_at_one_k_point_ev": 2.292}, "mean_of_all_stacks": {"electron_barrier_ev": 2.011, "hole_barrier_ev": 3.469, "percent_with_a_gap": 100.0}, "partly_crystallised": false, "strongest_bragg_peak_of_the_cations": 0.202, "closest_pair_across_without_hydrogen": {"atoms": "Se–O", "angstrom": 3.06}, "hydrogens_on_no_anion": 0, "quench_ps": 14.7, "structure_from_learned_potential": {"lattice_angstrom": [[11.424, 0.0, 0.0], [-5.712, 9.894, 0.0], [0.0, 0.0, 25.557]], "sites_fractional": [["W", 0.1619, 0.6772, 0.071], ["Se", 0.8285, 0.3443, 0.0059], ["Se", 0.8275, 0.3437, 0.1346], ["W", 0.329, 0.0099, 0.0711], ["Se", 0.9954, 0.6771, 0.0058], ["Se", 0.9954, 0.6775, 0.1362], ["W", 0.1621, 0.177, 0.0705], ["Se", 0.8283, 0.8431, 0.0058], ["Se", 0.829, 0.8448, 0.1364], ["W", 0.3287, 0.5102, 0.0709], ["Se", 0.9953, 0.1766, 0.0054], ["Se", 0.9954, 0.1761, 0.135], ["W", 0.4951, 0.8433, 0.071], ["Se", 0.162, 0.5103, 0.0059], ["Se", 0.1613, 0.5095, 0.1357], ["W", 0.4944, 0.3435, 0.0711], ["Se", 0.1621, 0.0093, 0.0064], ["Se", 0.1619, 0.0106, 0.1359], ["W", 0.6616, 0.6787, 0.0717], ["Se", 0.3289, 0.3437, 0.0056], ["Se", 0.3278, 0.3433, 0.1359], ["W", 0.8281, 0.0096, 0.0705], ["Se", 0.4954, 0.677, 0.0059], ["Se", 0.4939, 0.6767, 0.1364], ["W", 0.6608, 0.176, 0.0703], ["Se", 0.3288, 0.8435, 0.0059], ["Se", 0.3284, 0.8431, 0.1362], ["W", 0.8292, 0.5122, 0.071], ["Se", 0.4944, 0.1769, 0.006], ["Se", 0.4956, 0.1772, 0.1359], ["W", 0.9944, 0.8432, 0.071], ["Se", 0.6617, 0.5126, 0.0074], ["Se", 0.6615, 0.5105, 0.1361], ["W", 0.9954, 0.3431, 0.0705], ["Se", 0.6614, 0.0097, 0.0054], ["Se", 0.6622, 0.0109, 0.1357], ["Si", 0.5843, 0.4098, 0.7535], ["Tb", 0.7605, 0.1369, 0.7891], ["O", 0.6554, 0.3726, 0.908], ["Tb", 0.9496, 0.2125, 0.6705], ["O", 0.1873, 0.5231, 0.8717], ["O", 0.4464, 0.3447, 0.4406], ["Si", 0.1314, 0.24, 0.7681], ["Si", 0.3502, 0.293, 0.5818], ["O", 0.0471, 0.1277, 0.3099], ["O", 0.0632, 0.4582, 0.4439], ["Tb", 0.7344, 0.9844, 0.568], ["O", 0.3899, 0.8596, 0.5859], ["Si", 0.8755, 0.8653, 0.6605], ["O", 0.7013, 0.6112, 0.3693], ["O", 0.6546, 0.6222, 0.4656], ["O", 0.5138, 0.8015, 0.7301], ["Tb", 0.1581, 0.3989, 0.5239], ["O", 0.5723, 0.8383, 0.3024], ["O", 0.498, 0.2497, 0.7294], ["O", 0.8252, 0.4413, 0.611], ["O", 0.1976, 0.76, 0.4346], ["O", 0.5299, 0.6957, 0.3921], ["Tb", 0.4024, 0.879, 0.8011], ["O", 0.8975, 0.9936, 0.624], ["O", 0.7546, 0.5729, 0.2748], ["O", 0.4354, 0.2382, 0.8488], ["O", 0.2746, 0.6513, 0.7834], ["O", 0.5101, 0.1078, 0.6499], ["Tb", 0.6304, 0.515, 0.6399], ["O", 0.875, 0.0186, 0.5015], ["O", 0.5258, 0.5869, 0.2988], ["O", 0.6363, 0.7594, 0.5462], ["O", 0.3522, 0.431, 0.5624], ["O", 0.6061, 0.9342, 0.8317], ["O", 0.5172, 0.0287, 0.7417], ["O", 0.4803, 0.4619, 0.7558], ["Si", 0.0324, 0.4278, 0.2719], ["O", 0.9713, 0.1057, 0.4058], ["O", 0.2591, 0.4212, 0.4217], ["O", 0.9738, 0.1757, 0.7802], ["Tb", 0.9591, 0.7281, 0.4428], ["O", 0.2461, 0.2079, 0.3851], ["O", 0.4541, 0.9075, 0.4232], ["O", 0.2081, 0.1545, 0.597], ["O", 0.0248, 0.7332, 0.7636], ["Tb", 0.9148, 0.519, 0.7334], ["O", 0.3296, 0.6382, 0.3356], ["O", 0.0064, 0.6179, 0.5041], ["Tb", 0.0845, 0.996, 0.3693], ["Si", 0.2861, 0.2987, 0.4386], ["O", 0.6625, 0.413, 0.8069], ["Tb", 0.2981, 0.6325, 0.4235], ["Tb", 0.6153, 0.381, 0.4906], ["O", 0.7097, 0.4967, 0.7138], ["O", 0.074, 0.9391, 0.4501], ["O", 0.2209, 0.1647, 0.7842], ["O", 0.8226, 0.7278, 0.6273], ["O", 0.4311, 0.2496, 0.5407], ["Si", 0.3141, 0.9196, 0.4303], ["Si", 0.8069, 0.3185, 0.5751], ["O", 0.7539, 0.8201, 0.7031], ["Si", 0.5767, 0.1683, 0.7082], ["O", 0.5972, 0.8793, 0.6379], ["Tb", 0.4704, 0.0807, 0.5596], ["Si", 0.5981, 0.2948, 0.8522], ["Si", 0.1562, 0.5077, 0.8085], ["O", 0.9191, 0.3626, 0.525], ["O", 0.9665, 0.4094, 0.331], ["Tb", 0.93, 0.5936, 0.3113], ["Tb", 0.3911, 0.5734, 0.7266], ["O", 0.1461, 0.2348, 0.704], ["O", 0.4291, 0.3197, 0.6382], ["Tb", 0.0727, 0.0042, 0.5304], ["O", 0.2973, 0.9981, 0.3808], ["O", 0.3317, 0.9796, 0.4893], ["O", 0.949, 0.287, 0.2387], ["O", 0.1101, 0.3718, 0.6087], ["Si", 0.0805, 0.8123, 0.7101], ["O", 0.8757, 0.7719, 0.5193], ["Tb", 0.952, 0.662, 0.5886], ["Si", 0.5916, 0.0403, 0.4493], ["O", 0.2826, 0.6184, 0.6594], ["Si", 0.667, 0.6974, 0.4102], ["Si", 0.7145, 0.6845, 0.5255], ["O", 0.1218, 0.8621, 0.566], ["O", 0.5073, 0.5985, 0.6538], ["O", 0.2088, 0.4032, 0.7836], ["O", 0.676, 0.5411, 0.5528], ["O", 0.1911, 0.2306, 0.4896], ["O", 0.5491, 0.3697, 0.3228], ["O", 0.5982, 0.0166, 0.5117], ["O", 0.9987, 0.7708, 0.3584], ["Si", 0.6285, 0.5288, 0.3126], ["Si", 0.8413, 0.0072, 0.4395], ["O", 0.0006, 0.4524, 0.7957], ["Tb", 0.3951, 0.8727, 0.6691], ["O", 0.8129, 0.1932, 0.6025], ["O", 0.178, 0.0961, 0.88], ["O", 0.6659, 0.2642, 0.5443], ["Si", 0.4859, 0.6886, 0.3278], ["Si", 0.2847, 0.1144, 0.8339], ["O", 0.7574, 0.0422, 0.7121], ["O", 0.0238, 0.4379, 0.6852], ["O", 0.2991, 0.9849, 0.8218], ["Si", 0.9469, 0.4694, 0.4762], ["O", 0.0306, 0.6869, 0.6692], ["O", 0.7224, 0.0403, 0.4244], ["Tb", 0.0734, 0.2972, 0.3644], ["O", 0.7934, 0.8506, 0.4166], ["O", 0.7365, 0.2619, 0.7222], ["O", 0.0402, 0.5618, 0.2494], ["O", 0.1148, 0.5946, 0.5888], ["O", 0.5778, 0.1725, 0.4343], ["Si", 0.6567, 0.8854, 0.6974], ["Tb", 0.4356, 0.6587, 0.5883], ["O", 0.8189, 0.4632, 0.4463], ["O", 0.6478, 0.1893, 0.8434], ["O", 0.0217, 0.9142, 0.6897], ["Tb", 0.2706, 0.142, 0.6848], ["Tb", 0.2253, 0.7651, 0.5304], ["O", 0.2435, 0.9227, 0.7026], ["Si", 0.1286, 0.5103, 0.637], ["Tb", 0.452, 0.2148, 0.378], ["O", 0.3066, 0.6198, 0.5095], ["O", 0.1732, 0.4243, 0.2853], ["H", 0.8759, 0.2791, 0.2173], ["H", 0.2434, 0.5145, 0.3003], ["H", 0.0496, 0.1445, 0.2729], ["H", 0.6402, 0.8506, 0.2774], ["H", 0.6214, 0.9564, 0.8684], ["H", 0.6543, 0.456, 0.9106], ["H", 0.1095, 0.4742, 0.8936], ["H", 0.1854, 0.0591, 0.9129]]}, "structure_after_r2scan": {"lattice_angstrom": [[11.424, 0.0, 0.0], [-5.712, 9.894, 0.0], [0.0, 0.0, 25.557]], "sites_fractional": [["W", 0.1327, 0.6593, 0.0726], ["Se", 0.8007, 0.326, 0.0073], ["Se", 0.7989, 0.3254, 0.1372], ["W", 0.3008, 0.9922, 0.0725], ["Se", 0.9662, 0.6587, 0.0069], ["Se", 0.9665, 0.6593, 0.1382], ["W", 0.1339, 0.1596, 0.0719], ["Se", 0.7994, 0.825, 0.007], ["Se", 0.8003, 0.8265, 0.1381], ["W", 0.3005, 0.4922, 0.0723], ["Se", 0.9669, 0.1591, 0.0065], ["Se", 0.9672, 0.1575, 0.1371], ["W", 0.4659, 0.8252, 0.0725], ["Se", 0.1329, 0.4921, 0.0074], ["Se", 0.1336, 0.4923, 0.1374], ["W", 0.4658, 0.3251, 0.0724], ["Se", 0.1333, 0.9913, 0.0076], ["Se", 0.1333, 0.9924, 0.1374], ["W", 0.6329, 0.6604, 0.0731], ["Se", 0.3005, 0.3261, 0.0065], ["Se", 0.2996, 0.3254, 0.1378], ["W", 0.8005, 0.9921, 0.072], ["Se", 0.4667, 0.6592, 0.0071], ["Se", 0.4656, 0.659, 0.1383], ["W", 0.6325, 0.159, 0.072], ["Se", 0.2997, 0.8254, 0.007], ["Se", 0.2995, 0.8252, 0.1381], ["W", 0.8005, 0.4933, 0.0726], ["Se", 0.466, 0.1587, 0.0067], ["Se", 0.4667, 0.1591, 0.1378], ["W", 0.9656, 0.8245, 0.0725], ["Se", 0.6331, 0.4945, 0.0084], ["Se", 0.6326, 0.4923, 0.138], ["W", 0.9666, 0.3247, 0.0725], ["Se", 0.6328, 0.992, 0.0069], ["Se", 0.6337, 0.9925, 0.1374], ["Si", 0.5894, 0.4089, 0.7545], ["Tb", 0.7615, 0.1365, 0.7883], ["O", 0.6517, 0.3502, 0.9092], ["Tb", 0.9569, 0.2182, 0.6729], ["O", 0.206, 0.5458, 0.8728], ["O", 0.4569, 0.35, 0.439], ["Si", 0.1424, 0.2565, 0.7665], ["Si", 0.3621, 0.3001, 0.5808], ["O", 0.07, 0.1372, 0.3058], ["O", 0.0768, 0.4666, 0.4451], ["Tb", 0.7437, 0.9912, 0.5673], ["O", 0.3992, 0.8623, 0.5865], ["Si", 0.886, 0.8734, 0.6602], ["O", 0.7074, 0.6131, 0.3673], ["O", 0.6704, 0.6278, 0.4644], ["O", 0.5218, 0.8043, 0.7289], ["Tb", 0.1677, 0.4049, 0.5239], ["O", 0.59, 0.8473, 0.3054], ["O", 0.5035, 0.2504, 0.7289], ["O", 0.8361, 0.4468, 0.6117], ["O", 0.2019, 0.7651, 0.4346], ["O", 0.5402, 0.7005, 0.3919], ["Tb", 0.4141, 0.8964, 0.8057], ["O", 0.9073, 0.0014, 0.6239], ["O", 0.7604, 0.5778, 0.2727], ["O", 0.4265, 0.2414, 0.8519], ["O", 0.2859, 0.6672, 0.7832], ["O", 0.516, 0.109, 0.6498], ["Tb", 0.6419, 0.5217, 0.6409], ["O", 0.8847, 0.0254, 0.4995], ["O", 0.5314, 0.5921, 0.2973], ["O", 0.6469, 0.764, 0.5451], ["O", 0.3631, 0.4379, 0.5624], ["O", 0.6202, 0.9326, 0.8297], ["O", 0.5239, 0.0302, 0.7415], ["O", 0.4842, 0.4599, 0.755], ["Si", 0.0415, 0.437, 0.2713], ["O", 0.9772, 0.1089, 0.4021], ["O", 0.2707, 0.427, 0.4193], ["O", 0.9817, 0.193, 0.7721], ["Tb", 0.9704, 0.7358, 0.4434], ["O", 0.2546, 0.2119, 0.3845], ["O", 0.4587, 0.9094, 0.423], ["O", 0.2199, 0.162, 0.5964], ["O", 0.0303, 0.7436, 0.7634], ["Tb", 0.9274, 0.5297, 0.734], ["O", 0.3396, 0.6452, 0.3347], ["O", 0.0135, 0.6213, 0.5048], ["Tb", 0.0922, 0.9981, 0.3662], ["Si", 0.297, 0.305, 0.4374], ["O", 0.658, 0.404, 0.8092], ["Tb", 0.304, 0.6375, 0.4226], ["Tb", 0.6275, 0.3869, 0.4892], ["O", 0.7176, 0.4988, 0.7163], ["O", 0.0854, 0.9485, 0.4488], ["O", 0.2212, 0.1735, 0.7849], ["O", 0.8345, 0.7357, 0.6275], ["O", 0.4401, 0.2562, 0.5387], ["Si", 0.3195, 0.9244, 0.4295], ["Si", 0.8155, 0.3235, 0.5755], ["O", 0.7645, 0.8263, 0.7031], ["Si", 0.5823, 0.1696, 0.7076], ["O", 0.606, 0.8806, 0.6367], ["Tb", 0.4767, 0.0855, 0.56], ["Si", 0.5855, 0.2823, 0.8528], ["Si", 0.1697, 0.5257, 0.8101], ["O", 0.9261, 0.3666, 0.5248], ["O", 0.9797, 0.4122, 0.3315], ["Tb", 0.9272, 0.5894, 0.3149], ["Tb", 0.3988, 0.578, 0.7272], ["O", 0.1679, 0.2587, 0.703], ["O", 0.4431, 0.3255, 0.6366], ["Tb", 0.0833, 0.0125, 0.5296], ["O", 0.3033, 0.0007, 0.3792], ["O", 0.3392, 0.9858, 0.4883], ["O", 0.9564, 0.2975, 0.2377], ["O", 0.1171, 0.3752, 0.6087], ["Si", 0.0914, 0.8234, 0.7105], ["O", 0.888, 0.7815, 0.5198], ["Tb", 0.963, 0.668, 0.5888], ["Si", 0.5977, 0.0422, 0.4487], ["O", 0.2909, 0.6218, 0.6597], ["Si", 0.6776, 0.7012, 0.4088], ["Si", 0.7268, 0.6907, 0.5248], ["O", 0.1342, 0.8698, 0.5656], ["O", 0.5169, 0.6041, 0.6545], ["O", 0.2179, 0.4166, 0.7859], ["O", 0.6906, 0.5483, 0.5526], ["O", 0.2018, 0.2384, 0.4885], ["O", 0.5543, 0.3742, 0.3202], ["O", 0.604, 0.0196, 0.5112], ["O", 0.005, 0.7732, 0.3587], ["Si", 0.6334, 0.5333, 0.31], ["Si", 0.8498, 0.0113, 0.4375], ["O", 0.0137, 0.4698, 0.7982], ["Tb", 0.3972, 0.8702, 0.6708], ["O", 0.8209, 0.1983, 0.6032], ["O", 0.1663, 0.0952, 0.8794], ["O", 0.6737, 0.269, 0.545], ["Si", 0.496, 0.6953, 0.3278], ["Si", 0.2781, 0.1181, 0.8348], ["O", 0.7607, 0.0441, 0.7115], ["O", 0.033, 0.4449, 0.6855], ["O", 0.2948, 0.9904, 0.8219], ["Si", 0.9569, 0.4743, 0.476], ["O", 0.0479, 0.6987, 0.6695], ["O", 0.7266, 0.0387, 0.4234], ["Tb", 0.0908, 0.3018, 0.3608], ["O", 0.8045, 0.8542, 0.4155], ["O", 0.7416, 0.2633, 0.7222], ["O", 0.0436, 0.5706, 0.2519], ["O", 0.126, 0.5994, 0.5887], ["O", 0.5863, 0.1757, 0.4337], ["Si", 0.6637, 0.8872, 0.6965], ["Tb", 0.4466, 0.6673, 0.588], ["O", 0.8318, 0.4684, 0.4437], ["O", 0.6176, 0.1648, 0.8399], ["O", 0.0323, 0.9244, 0.6895], ["Tb", 0.2816, 0.1519, 0.6844], ["Tb", 0.2362, 0.7703, 0.5297], ["O", 0.2537, 0.9342, 0.7036], ["Si", 0.1375, 0.5139, 0.637], ["Tb", 0.4609, 0.2181, 0.376], ["O", 0.318, 0.6251, 0.509], ["O", 0.1842, 0.4349, 0.2806], ["H", 0.8735, 0.2819, 0.2217], ["H", 0.2548, 0.5232, 0.2961], ["H", 0.0622, 0.1494, 0.269], ["H", 0.6246, 0.8567, 0.2705], ["H", 0.6402, 0.9412, 0.8666], ["H", 0.6527, 0.4334, 0.9164], ["H", 0.1323, 0.4952, 0.8965], ["H", 0.1584, 0.0399, 0.909]]}, "definitions": "The barrier for holes is the channel's valence edge less the insulator's, and that for electrons is the insulator's conduction edge less the channel's. By our own rule, the glass's valence edge passes over one filled level for every 20 anions, which in oxides usually puts it 0.2 to 0.7 eV under the highest, and with nitrogen can put it further. Its conduction edge passes over up to as many empty levels that are spread over fewer than ten atoms.", "run_times": ["r²SCAN and HSE06 on the channel in our DFT code, 2 runs (3 to 12 atoms): 24 to 45 s each on 16 vCPUs (AMD EPYC, Intel Xeon).", "melt, quench and vibrations of the glass with PET-MAD, 6 runs (110 atoms): 1,655 to 3,302 s each on 4 vCPUs (AMD EPYC).", "r²SCAN relaxation of the glass in our DFT code, 6 runs (110 atoms): 213 to 869 s each on 16 vCPUs (AMD EPYC, Intel Xeon).", "levels of the glass in our DFT code, once with HSE06 and twice with dielectric-dependent PBE0, 6 runs (110 atoms): 219 to 631 s each on 16 vCPUs (AMD EPYC, Intel Xeon).", "melt and quench of the film with PET-MAD, 16 runs (133 atoms): 853 to 1,870 s each on 4 vCPUs (AMD EPYC, Intel Xeon).", "relaxation of the sheet on the film with PET-MAD and D3, 16 runs (169 atoms): 360 to 782 s each on 4 vCPUs (AMD EPYC).", "r²SCAN+rVV10 relaxation of the stack in our DFT code, 16 runs (169 atoms): 88 to 264 s each on 16 vCPUs (AMD EPYC, Intel Xeon)."]}